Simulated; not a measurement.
{"formula": "Ca6TaO8", "space_group": "Fm-3m", "property": "magnetic moments under pressure", "method": {"name": "r²SCAN, from cells of slightly less and more volume with the shape and atoms relaxed, at 0 K", "program": "dft", "known_error": "In our tests of r²SCAN on three strongly magnetic metals, the net moment's fall with pressure was within 12% of the measured one in two of them, but three times too small in YFe₂, and in 29 crystals whose d ln m/d ln V was 1 or more, another meta-GGA found no magnetic order in half, and typically differed by a factor of two in the rest."}, "notes": ["The values leave out spin–orbit coupling.", "The remaining notes are on the crystal's structure and ground state.", "Without a U, r²SCAN can turn an insulating oxide or halide with moments into a metal.", "r²SCAN can give a metal moments that are too large, or that the real one lacks, and can choose the wrong order."], "caution": "The crystal's structure or ground state is in some doubt; see the notes after the results.", "structure": {"cell": {"a": 9.482}, "sites": [["Ca", "24d", 0, 0.25, 0.25], ["Ta", "4a", 0, 0, 0], ["O", "8c", 0.25, 0.25, 0.25], ["O", "24e", 0.2162, 0, 0]], "relaxed_in": "r²SCAN", "starting_structure": "a calculated one from the Alexandria database"}, "values": {"log_moment_slope_with_log_volume": null, "hydrostatic_bulk_modulus_GPa": 109}, "ground_state": {"method": "r²SCAN", "program": "dft", "energy_above_hull_meV_per_atom": 77, "magnetic_order": "ferromagnetic", "kind_of_order_is_decided_in_this_method": false}, "notes_on_the_results": {"notes": ["With 2% less and more volume (steps of 0.02 in ln V), and the shape and atoms relaxed, in the same magnetic order, the pressure changes by +2.29 and −2.09 GPa, which is a bulk modulus of 109 GPa.", "The moments are too weak for a slope, at 0.017 μB per atom. From the squeezed cell to the stretched one, the integral of the spin density's size is 0.013, 0.017 and 0.021 μB per atom.", "The remaining notes are on the crystal's structure and ground state.", "The magnetic order is undecided, since no order with opposed spins was tried.", "The ground state's Fermi level lies about 0.4 eV above a gap of about 4.5 eV, with 1 electron between them for every 15 atoms."]}, "run_times": {"this_property": ["r²SCAN relaxation in a fixed cell, 3 runs (15 atoms, 432 k-points, spin-polarised, 3 steps): 17 to 29 s each on 16 vCPUs (AMD EPYC), summing to 63 s."]}}